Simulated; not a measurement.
{"formula": "CdGa4As4Se", "space_group": "R3m", "property": "point defect", "of": {"defect": "C on As's site", "site": ["As", "3a", 0, 0, 0.8473]}, "method": {"name": "HSE06 supercell at one k-point, with the atoms held where r²SCAN left them after a search in PBEsol, and corrected for its size", "program": "VASP 6.6.1, with our DFT code for the band gap and the permittivities, and pydefect 0.10.1 for the correction"}, "notes": ["Only the nearest neighbours are listed, so longer bonds may be left out.", "A shallow level's depth isn't the hybrid's own, since the model takes its mass and permittivity from the study in r²SCAN."], "caution": "Some of these results are doubtful; see the notes after them.", "structure": {"cell": {"a": 4.042, "c": 50.452}, "sites": [["Cd", "3a", 0, 0, 0], ["Ga", "3a", 0, 0, 0.1964], ["Ga", "3a", 0, 0, 0.4004], ["Ga", "3a", 0, 0, 0.5941], ["Ga", "3a", 0, 0, 0.7984], ["As", "3a", 0, 0, 0.0513], ["As", "3a", 0, 0, 0.2453], ["As", "3a", 0, 0, 0.4493], ["As", "3a", 0, 0, 0.8473], ["Se", "3a", 0, 0, 0.6422]], "relaxed_in": "r²SCAN", "starting_structure": "a calculated one from the Materials Project"}, "values": {"host_band_gap_eV": 1.11, "stable_charges": [0, -1], "transition_levels": [{"charges": "0/-1", "above_valence_band_eV": 0.04, "below_conduction_band_eV": 1.07, "kind": "shallow acceptor"}]}, "ground_state": {"method": "r²SCAN", "program": "our DFT code", "energy_above_hull_meV_per_atom": 24, "magnetic_order": "none"}, "notes_on_the_results": {"notes": ["Charges from +1 to −1 were calculated, in a supercell of 70 atoms whose images lie 10.7 Å apart. There, at one mean-value k-point, away from Γ, VASP relaxed ten defect structures with PBEsol, and then, with r²SCAN, the best at each charge that the defect held. A relaxation stops, often at its first step in the second functional, once it is predicted to gain under 4 meV more in the first or 8 meV in the second, and that gain is counted. One that runs out of steps may have up to 50 meV left. The size correction (after Kumagai and Oba) uses a static permittivity of 13.3 to 13.4 by axis. Of three sites it is on the one that is lowest at a charge of −1, by 0.12 and 0.42 eV in PBEsol. Its other charges were started only there, and on another site its levels may differ. Of the four sites that As has, only three were calculated.", "VASP then ran HSE06 on two of the defect's structures and on the perfect cell, with the atoms held. Those are the states that were stable in r²SCAN or might become so, and the hybrid hasn't tested any other charge. The valence-band top is the perfect cell's highest level, moved by r²SCAN's step from its k-point to the true top, and the gap of 1.1 eV is HSE06's by our DFT code.", "As the Fermi level rises through the gap, the defect's charge goes from 0 to −1. (0/−1) is shallow: no deeper state of its hole was found, and a hydrogen-like model with a calculated band mass of 0.47 free-electron masses binds it by roughly 0.036 eV. No positive state was found to be stable in the gap.", "Counting from the valence-band top, the study from r²SCAN's energies, in the same gap, has (0/−1) shallow, about 0.036 eV from the valence-band top by a hydrogen-like model.", "At a charge of −1, it has 4 Ga at 2.06 Å, where As had 4 Ga at 2.47 Å.", "In HSE06 some of the charge is in a band at a charge of 0, so that state is left out.", "These further numbers aren't settled. A state at a charge of 0 isn't counted, since some of the charge is in a band. If it is counted, then by HSE06's own states, at 0 and −1, (0/−1) lies 0.06 eV above the valence-band top. The energy of so spread a hole depends on the cell. At its one k-point, the perfect crystal's highest filled level lies 0.19 eV below the valence-band top, and the hole gains up to 0.08 eV by exchange with itself.", "The remaining notes are on the crystal's structure and ground state.", "At its size, the gap in r²SCAN is typically 20 to 40% too narrow, by our tests, and can be under half the real one."], "on_the_method": {"known_error": "Only two deep acceptors' levels were checked, which were 0.06 and 0.13 eV deeper than measured."}}, "run_times": {"this_property": ["Our DFT code, r²SCAN single point (10 atoms, 49 k-points): 10 s on 4 vCPUs (AMD EPYC).", "Our DFT code, HSE06 single point with band energies (10 atoms, 100 k-points, bands at 1 k-point): 60 min on 16 vCPUs (AMD EPYC).", "Our DFT code, r²SCAN single point with band energies (10 atoms, 100 k-points, bands at 4 k-points): 12 s on 4 vCPUs (AMD EPYC).", "Our DFT code, r²SCAN DFPT Γ-point phonons, permittivity and Born charges with their ground state (10 atoms, 196 k-points, further k-points of its own for the field's response): 2.5 min on 16 vCPUs (AMD EPYC).", "pydefect, finite-size charge corrections, 10 runs: 2 to 3 s each on 4 vCPUs (AMD EPYC), summing to 24 s.", "Its runs, timed or not, include those on the perfect crystal, and the semilocal search for the defect's structures."]}}